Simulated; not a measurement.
{"formula": "CoSnZr", "space_group": "I4/mcm", "property": "random alloy", "of": {"alloy": "Co(Sn1-xZrx)2", "x": 0.5}, "method": {"name": "r²SCAN on a special quasirandom cell of 48 atoms, at 0 K and without the entropy of mixing", "program": "The DFT code, and icet 4.0 for the arrangement", "known_error": "We have no test on such alloys, and in our tests on eight alloys of two metals, the mixing energy missed the measured or fitted one by 17 meV per atom on average, and by 48 in Cu–Au."}, "notes": ["In our tests on metals, r²SCAN made strong magnets' moments 14% too large on average, and gave moments to many that have no magnetic order, which can also shift a mixing energy.", "r²SCAN puts the magnetic metals Cr, Fe and Co too low in energy beside many of their compounds, so one that has been made can seem unstable, most of all where that element is among its competing phases. In our tests, the formation energies of CoSb, Co₂P, Zr₂Co, HfCo₂, FeGe, FeSi and Cr₃Si lay about 0.1 to 0.2 eV per atom above measured ones, but those of Pt's alloys with Cr or Fe (CrPt₃, FePt, FePt₃ and Fe₃Pt) lay about as far below. r²SCAN puts grey tin, the reference for Sn, about 0.1 eV per atom too far below white tin, the metal (against the real difference in Mehl et al., arXiv:2010.07168). So a metal's formation energy can be about 0.1 eV too high for each Sn atom, as our fit to measured intermetallics also finds, with a wide scatter. That changes its energy above the hull only where elemental Sn is a competing phase."], "caution": "Some of these results are doubtful; see the notes after them.", "structure": {"cell": {"a": 6.375, "c": 5.367}, "sites": [["Co", "4a", 0, 0, 0.25], [{"Sn": 0.5, "Zr": 0.5}, "8h", 0.1683, 0.6683, 0]], "relaxed_in": "r²SCAN", "starting_structure": "one between the relaxed CoSn2 and Zr2Co, both begun in the structure of CoSn2, which is a measured one from the Crystallography Open Database"}, "values": {"mixing_energy_meV_per_atom": -182.3, "interaction_parameter_eV_per_shared_site": -1.094, "formation_energy_eV_per_atom": -0.209, "net_spin_moment_μB_per_atom": null, "mean_sizes_of_spin_moments_in_atomic_spheres_μB": {"Co": 0.95, "Zr": 0.06}, "density_g_per_cm3": 8.19, "volume_Å3_per_atom": 18.17, "volume_above_vegards_law_percent": -1.1}, "ground_state": {"method": "r²SCAN", "program": "dft", "energy_above_hull_meV_per_atom": 253}, "notes_on_the_results": {"notes": ["Those differ slightly, which adds to the error of any difference between the runs, and can by itself fail a check.", "Among measured and predicted phases the hull is of Co2ZrSn (Fm-3m), Zr5Sn4 (P6_3/mcm) and ZrSn2 (Fddd), and lies 435 meV per atom below the end members in this structure, from which the mixing energy is taken.", "The mixing energy takes the end members on the cell's own k-points, and would be −182.2 meV per atom with them on their usual meshes. In our tests on small cells of metals, the k-points left errors of up to 4 meV per atom in the mixing energy.", "The cell's spins were started in the antiferromagnetic order that was found for Zr2Co. No other start was tried, so a lower state may exist, and a real alloy's spins may be disordered. The mixing energy is taken from each end member's own lowest state, which for CoSn2 is antiferromagnetic.", "Of its spins, 3 of the 16 on Co ended reversed.", "The structure is the supercell's average, in CoSn2's symmetry, and the atoms lie up to 0.29 Å from its sites. A learned potential took the relaxation's first steps, and DFT finished it.", "The formation energy is relative to ferromagnetic fcc Co (lower in r²SCAN than its usual form), ω-Zr (lower in r²SCAN than its usual form) and grey Sn.", "Another structure of this formula, a measured one (COD 1525309) in space group P-62m, lies 232 meV per atom below the crystal. That structure has a formation energy of −0.442 eV per atom and 17.6 Å³ per atom, and is listed with 9 atoms in its primitive cell. On its own mesh of k-points, that structure's gap is zero in r²SCAN.", "The cell's net moment of 0.06 μB per atom doesn't count as a value, since it may depend on this one arrangement, and on how its spins were started."]}, "run_times": {"this_property": ["r²SCAN single point, 13 runs: from 4 s (6 atoms, 7×7×7 k-mesh, light settings) to 19 s (12 atoms, 144 k-points, spin-polarised, light settings) on 4 vCPUs, summing to 2.2 min.", "r²SCAN single point (12 atoms, 180 k-points, spin-polarised, light settings): 15 s on 16 vCPUs (AMD EPYC).", "r²SCAN relaxation, 2 runs (6 atoms, 7×7×7 k-mesh): 6 s (5 steps) and 6 s (4 steps) on 4 vCPUs (Intel Xeon 6975P-C).", "r²SCAN relaxation, 2 runs: 7 s (6 atoms, 768 k-points, 4 steps) and 13 s (12 atoms, 180 k-points, spin-polarised, 5 steps) on 16 vCPUs (AMD EPYC).", "r²SCAN single point with band energies (12 atoms, 384 k-points, bands at 123 k-points, spin-polarised): 67 s on 4 vCPUs (Intel Xeon 6975P-C).", "r²SCAN single point with density of states (12 atoms, 108 k-points, 864-point k-mesh for the density of states, spin-polarised): 40 s on 4 vCPUs (Intel Xeon Platinum 8488C).", "r²SCAN+SOC single point with density of states (12 atoms, 108 k-points, 864-point k-mesh for the density of states): 2.0 min on 16 vCPUs (AMD EPYC).", "The learned potential PET-OMat, first guess at the structure, which DFT may not use (6 atoms): 9 s on 4 vCPUs (AMD EPYC).", "r²SCAN single point, 15 runs: from 8 s (6 atoms, 7×7×7 k-mesh, light settings) to 79 s (12 atoms, 96 k-points, spin-polarised, light settings) on 4 vCPUs (AMD EPYC), summing to 6.9 min.", "r²SCAN single point, 8 runs (spin-polarised): from 17 s (12 atoms, 500 k-points) to 8.1 min (48 atoms, 5×5×5 k-mesh) on 16 vCPUs (AMD EPYC), summing to 11 min.", "r²SCAN relaxation, 2 runs (spin-polarised, 5 steps): 9 s (6 atoms, 7×7×7 k-mesh) and 28 s (12 atoms, 180 k-points) on 16 vCPUs (AMD EPYC).", "r²SCAN relaxation, 2 runs (6 atoms, 5×5×5 k-mesh, spin-polarised): 13 s (2 steps) and 32 s (7 steps) on 4 vCPUs (AMD EPYC).", "r²SCAN single point, 3 runs (6 atoms, spin-polarised): from 27 s (192 k-points, light settings) to 90 s (45 k-points) on 4 vCPUs (AMD EPYC), summing to 2.5 min.", "r²SCAN single point with band energies (12 atoms, 384 k-points, bands at 193 k-points, spin-polarised): 43 s on 16 vCPUs (AMD EPYC).", "The learned potential PET-OMat, relaxations of the shaken end members, with the choice of their supercell (48 atoms): 19 s on 4 vCPUs (AMD EPYC).", "icet and the learned potential PET-OMat, search for a special quasirandom structure, and its relaxation to start DFT from (48 atoms): 27 s on 4 vCPUs (AMD EPYC).", "r²SCAN relaxation, with its SCF unconverged, 2 runs (48 atoms, 4×4×4 k-mesh, spin-polarised): 74 min each on 16 vCPUs (AMD EPYC).", "r²SCAN relaxation, unconverged (48 atoms, 4×4×4 k-mesh, spin-polarised, 6 steps): 6.3 h on 32 vCPUs (Intel Xeon).", "r²SCAN relaxation (48 atoms, 4×4×4 k-mesh, spin-polarised, 6 steps): 4.8 h on 32 vCPUs (Intel Xeon).", "Together these used 398 vCPU-hours.", "Of these, the runs added for a random alloy's supercell (methods run: r²SCAN, a learned potential) used 398 vCPU-hours.", "A calculation may also rest on runs that weren't added for it.", "Its runs, timed or not, include those on its pure end members."]}}